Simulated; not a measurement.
{"formula": "K2MnCl2F2", "space_group": "I4/mmm", "property": "altermagnetism and spin splitting", "method": {"name": "r²SCAN+U (U = 1.7 eV on Mn)", "program": "dft", "known_error": "Its classing of a given order agreed with a second analysis for all 137 antiferromagnets in our tests, so it is as sure as the calculated order and structure."}, "notes": ["In the calculated order, spins are opposed in all of the Mn–Mn pairs at 4.32 Å and in none at 6.11 Å. The real crystal's pattern can be another.", "The remaining notes are on the crystal's structure and ground state.", "In our tests on five chlorides and bromides, the gap in r²SCAN with a U was up to 1.5 eV too narrow. We have tested no fluoride, whose gap may be several eV too narrow.", "r²SCAN+U can choose the wrong magnetic order, or give one to a crystal that really has none."], "values": {"is_altermagnet": false, "largest_spin_moment_within_a_sphere_μB": 4.27}, "structure": {"cell": {"a": 4.322, "c": 15.424}, "sites": [["K", "4e", 0, 0, 0.3717], ["Mn", "2a", 0, 0, 0], ["Cl", "4e", 0, 0, 0.163], ["F", "4c", 0, 0.5, 0]], "relaxed_in": "r²SCAN+U (U = 1.7 eV on Mn)", "starting_structure": "a calculated one from the Alexandria database"}, "ground_state": {"method": "r²SCAN+U", "program": "dft", "energy_above_hull_meV_per_atom": 0, "magnetic_order": "antiferromagnetic"}, "notes_on_the_results": {"notes": ["It isn't an altermagnet, since a translation takes one spin's atoms to the other's, which makes the two spins' bands the same at every k-point. None of the orders that were searched is one."]}}